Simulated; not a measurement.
{"formula": "PdAuAl2", "space_group": "P4/mmm", "property": "electric field gradients and quadrupole couplings", "method": {"name": "r²SCAN", "program": "our DFT code", "known_error": "These runs use's own PAW data, which differ from the ground state's."}, "notes": ["The gradients are for atoms at rest. Vzz is the tensor's principal value of largest size. A coupling is the size of eQVzz/h, for the isotope's tabulated quadrupole moment Q (Stone, IAEA, INDC(NDS)-0833, 2021).", "Spin–orbit coupling is left out, which can move the gradients at and beside Au. In our tests it moved some heavy elements' by next to nothing, and Bi's in Bi₂Se₃ by over half."], "caution": "Some of these results are doubtful; see the notes after them.", "values": {"sites": {"Pd": {"Vzz_1e21_V_per_m2": 1.07, "asymmetry": 0.0, "isotope": "105Pd", "quadrupole_coupling_size_MHz": 17.1, "highest_NQR_line_MHz": 5.12}, "Au": {"Vzz_1e21_V_per_m2": -5.09, "asymmetry": 0.0, "Vzz_axis": "along c", "isotope": "197Au", "quadrupole_coupling_size_MHz": 67.3, "highest_NQR_line_MHz": 33.6}, "Al": {"Vzz_1e21_V_per_m2": 0.05, "asymmetry": 0.0, "isotope": "27Al", "quadrupole_coupling_size_MHz": 0.178, "highest_NQR_line_MHz": 0.053}}}, "structure": {"cell": {"a": 3.112, "c": 6.22}, "sites": [["Pd", "1a", 0, 0, 0], ["Au", "1b", 0, 0, 0.5], ["Al", "2h", 0.5, 0.5, 0.2368]], "relaxed_in": "r²SCAN", "starting_structure": "a calculated one from the Alexandria database"}, "ground_state": {"method": "r²SCAN", "program": "our DFT code", "energy_above_hull_meV_per_atom": 75, "magnetic_order": "none"}, "notes_on_the_results": {"notes": ["By Löwdin's projections in our DFT code, Au's d orbitals hold 9.59 electrons, and dxy + dx²−y² − (dxz + dyz)/2 − dz² is +0.01, with z along the axis of Vzz. These counts move charge from anions to cations, so they compare only between sites with like neighbours, and to about 0.03 electron. A positive imbalance makes Vzz more positive, but uneven p orbitals, which aren't counted, often outweigh it.", "The gradient at Pd is what is left of large parts that cancel. In our repeats of gradients over 0.3 × 10²¹ V/m² that passed our other checks, our DFT code's and VASP's sizes differed by over a quarter at 3 of 36 sites of Pd.", "The gradient at Au is less sure than the known error says. Those of linear gold(I) were 11 to 38% too small, and those of square-planar gold(III) up to 1.9 mm/s off, most of all where the measured one is near zero.", "At Pd and Al, a coarser mesh of k-points may change the gradient by up to a quarter, or by 0.04 × 10²¹ V/m² where it is small."]}, "run_times": {"this_property": ["Our DFT code, r²SCAN single point with electric field gradients (4 atoms, 16,250 k-points): 80 s on 4 vCPUs (Intel Xeon).", "Our DFT code, r²SCAN single point with electric field gradients on a coarser k-mesh as a check (4 atoms, 6,084 k-points): 21 s on 4 vCPUs (Intel Xeon).", "Our DFT code, r²SCAN single point (4 atoms, 3,388 k-points): 14 s on 4 vCPUs (AMD EPYC).", "Together these used 7.7 vCPU-minutes."]}}